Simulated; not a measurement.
{"formula": "HgBr2", "space_group": "P-3m1", "property": "electric field gradients and quadrupole couplings", "method": {"name": "r²SCAN+rVV10", "program": "dft", "known_error": "These runs use's own PAW data, which differ from the ground state's."}, "notes": ["The gradients are for atoms at rest. Vzz is the tensor's principal value of largest size. A coupling is the size of eQVzz/h, for the isotope's tabulated quadrupole moment Q (Stone, IAEA, INDC(NDS)-0833, 2021).", "Spin–orbit coupling is left out, which can move the gradients at and beside Hg. In our tests it moved some heavy elements' by next to nothing, and Bi's in Bi₂Se₃ by over half.", "We haven't compared a gradient at Hg with measurement, so the known error doesn't cover it.", "The remaining notes are on the crystal's structure and ground state.", "The gap of a halide in r²SCAN+rVV10 is typically 25 to 35% too narrow, by our tests.", "With spin–orbit coupling a gap in r²SCAN+rVV10 is usually too narrow, so it needn't be nearer the real one than the gap without."], "structure": {"cell": {"a": 4.036, "c": 6.243}, "sites": [["Hg", "1a", 0, 0, 0], ["Br", "2d", "1/3", "2/3", 0.2551]], "relaxed_in": "r²SCAN+rVV10", "starting_structure": "a calculated one from the Materials Project"}, "values": {"sites": {"Hg": {"Vzz_1e21_V_per_m2": 1.39, "asymmetry": 0.0, "Vzz_axis": "along c", "isotope": "201Hg", "quadrupole_coupling_size_MHz": 13.0, "highest_NQR_line_MHz": 6.52}, "Br": {"Vzz_1e21_V_per_m2": -4.67, "asymmetry": 0.0, "isotope": "79Br", "quadrupole_coupling_size_MHz": 34.8, "highest_NQR_line_MHz": 17.4}}}, "ground_state": {"method": "r²SCAN+rVV10", "program": "dft", "energy_above_hull_meV_per_atom": 19, "magnetic_order": "none"}, "notes_on_the_results": {"notes": ["The remaining notes are on the crystal's structure and ground state.", "The crystal's relaxation began in space group P3 with 9 atoms in the primitive cell, and ended within 0.03 Å of the higher symmetry of space group P-3m1.", "The crystal lies 19 meV per atom above another structure of this formula, a measured one (COD 1536375) in space group Cmc2_1."]}, "run_times": {"this_property": ["r²SCAN+rVV10 single point with electric field gradients (3 atoms, 450 k-points): 9 s on 4 vCPUs (Intel Xeon)."]}}